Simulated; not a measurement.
{"formula": "CeHf3O8", "space_group": "P1", "property": "phonon spectrum", "method": {"name": "harmonic phonons by finite displacements in r²SCAN", "program": "The DFT code for the forces and phonopy 4.13 for the interpolation, with our own scripts for the force constants and sums", "known_error": "In our tests of r²SCAN on insulators without moments, the highest optical frequency at Γ, without any longitudinal shift, was typically 1.3% from the measured one (91 crystals) and the entropy at 298 K 1.2% (62), with nine in ten within about 6 and 4%, but one soft polar mode was 30% too low."}, "notes": ["The force constants are from frozen waves at 12 distinct wavevectors, on a superlattice that is at least 10 Å across.", "The LO–TO splitting is from Born charges and ε∞ found by perturbation theory with r²SCAN.", "The optical frequencies at Γ are without the shift of the longitudinal modes.", "The sums over the modes are given whether or not the crystal survives to each temperature, and leave out anharmonicity and thermal expansion.", "An instability between the calculated wavevectors could be missed, as could a weak one to a uniform strain.", "The Debye temperature is that of a Debye spectrum with the same mean frequency, and can lie far from the usual one, which rests on the sound waves.", "The dispersion's lines are in the reciprocal axes of the conventional cell, and run from Γ up to the wave that doubles the primitive cell. A point with * is interpolated, which is least sure for the lowest branches, and can make a real mode imaginary. At ζ = 0 the longitudinal modes have their shift for that direction.", "Wavevectors q are in the reciprocal axes of the conventional cell.", "The values leave out spin–orbit coupling.", "The remaining notes are on the crystal's structure and ground state.", "The gap in r²SCAN is typically 20 to 30% too narrow, by our tests.", "With spin–orbit coupling a gap in r²SCAN is usually too narrow, so it needn't be nearer the real one than the gap without."], "structure": {"cell": {"a": 5.154, "b": 5.175, "c": 5.311, "alpha": 91.42, "beta": 90.39, "gamma": 91.58}, "sites": [["Ce", "1a", 0, 0, 0], ["Hf", "1a", 0.0246, 0.5139, 0.4563], ["Hf", "1a", 0.4815, 0.5132, 0.9538], ["Hf", "1a", 0.4838, 0.0194, 0.513], ["O", "1a", 0.2192, 0.2694, 0.705], ["O", "1a", 0.244, 0.7559, 0.74], ["O", "1a", 0.2951, 0.7592, 0.2535], ["O", "1a", 0.2996, 0.2706, 0.2233], ["O", "1a", 0.6626, 0.1782, 0.8456], ["O", "1a", 0.7218, 0.6904, 0.6495], ["O", "1a", 0.8116, 0.6293, 0.1434], ["O", "1a", 0.8166, 0.1615, 0.365]], "relaxed_in": "r²SCAN", "starting_structure": "an ordered model of a disordered alloy, made by putting other elements into a structure from the Materials Project or the Crystallography Open Database and relaxing it with the learned potential PET-OMat"}, "values": {"has_imaginary_modes": false, "highest_frequency_cm-1": 750, "optical_frequencies_at_gamma_cm-1": [91, 107, 118, 134, 136, 142, 156, 195, 222, 233, 246, 256, 266, 278, 289, 305, 314, 338, 347, 367, 397, 410, 451, 480, 508, 530, 552, 562, 596, 616, 645, 680, 714], "highest_longitudinal_frequency_at_gamma_cm-1": 750, "frequencies_at_zone_boundary_cm-1": {"q = (0, 1/2, 0)": [68, 79, 87, 90, 120, 132, 156, 171, 175, 187, 200, 202, 216, 222, 243, 258, 281, 304, 331, 351, 361, 389, 395, 429, 436, 483, 488, 511, 550, 552, 578, 585, 632, 664, 683, 711], "q = (1/2, 0, 0)": [71, 80, 96, 102, 114, 130, 158, 171, 177, 191, 201, 203, 211, 221, 241, 254, 280, 301, 316, 333, 362, 382, 401, 434, 440, 479, 497, 511, 529, 539, 552, 579, 626, 682, 697, 747], "q = (0, 0, 1/2)": [72, 77, 95, 99, 119, 132, 150, 162, 175, 184, 201, 207, 215, 221, 247, 265, 295, 314, 350, 358, 358, 368, 400, 429, 432, 448, 479, 511, 547, 560, 588, 613, 637, 645, 696, 702], "q = (1/2, 0, 1/2)": [78, 86, 107, 118, 122, 133, 157, 162, 169, 182, 198, 211, 224, 227, 272, 284, 305, 337, 355, 367, 375, 402, 413, 426, 429, 456, 478, 495, 534, 541, 554, 566, 628, 652, 701, 724], "q = (1/2, 1/2, 0)": [84, 87, 102, 110, 128, 140, 149, 157, 170, 186, 196, 209, 227, 236, 253, 285, 304, 335, 341, 368, 390, 392, 422, 440, 454, 480, 489, 500, 515, 527, 537, 546, 624, 674, 691, 718], "q = (1/2, 1/2, 1/2)": [84, 89, 95, 107, 112, 116, 117, 119, 187, 206, 211, 232, 248, 266, 268, 314, 337, 356, 370, 387, 402, 428, 437, 446, 449, 464, 490, 497, 505, 515, 517, 537, 641, 651, 669, 705], "q = (0, 1/2, 1/2)": [89, 93, 107, 115, 127, 146, 152, 156, 164, 182, 183, 201, 238, 243, 256, 276, 318, 352, 360, 371, 392, 408, 413, 431, 440, 463, 488, 500, 532, 536, 552, 559, 642, 662, 683, 701]}, "dispersion_cm-1": {"(ζ, 0, 0)": {"ζ = 0": [0, 0, 0, 92, 110, 118, 134, 137, 142, 157, 203, 233, 235, 253, 257, 268, 284, 303, 307, 317, 341, 355, 397, 408, 443, 471, 507, 526, 544, 556, 596, 616, 627, 649, 680, 750], "ζ = 1/4*": [44, 50, 96, 101, 108, 122, 132, 150, 156, 166, 200, 224, 234, 241, 246, 258, 285, 300, 316, 331, 349, 360, 394, 419, 443, 474, 508, 524, 534, 553, 570, 592, 626, 669, 690, 749], "ζ = 1/2": [71, 80, 96, 102, 114, 130, 158, 171, 177, 191, 201, 203, 211, 221, 241, 254, 280, 301, 316, 333, 362, 382, 401, 434, 440, 479, 497, 511, 529, 539, 552, 579, 626, 682, 697, 747]}, "(0, ζ, 0)": {"ζ = 0": [0, 0, 0, 101, 110, 118, 134, 138, 150, 161, 195, 224, 233, 248, 258, 266, 280, 298, 305, 337, 342, 365, 378, 399, 446, 475, 507, 530, 551, 558, 588, 613, 637, 652, 685, 714], "ζ = 1/4*": [41, 46, 93, 99, 111, 128, 134, 144, 158, 175, 195, 219, 229, 240, 255, 263, 278, 305, 324, 337, 357, 369, 384, 401, 441, 477, 504, 533, 542, 558, 581, 597, 635, 659, 685, 712], "ζ = 1/2": [68, 79, 87, 90, 120, 132, 156, 171, 175, 187, 200, 202, 216, 222, 243, 258, 281, 304, 331, 351, 361, 389, 395, 429, 436, 483, 488, 511, 550, 552, 578, 585, 632, 664, 683, 711]}, "(0, 0, ζ)": {"ζ = 0": [0, 0, 0, 91, 110, 119, 135, 136, 142, 156, 204, 229, 238, 246, 263, 269, 281, 289, 309, 315, 346, 362, 396, 407, 450, 479, 502, 529, 548, 558, 587, 616, 640, 645, 689, 715], "ζ = 1/4*": [43, 50, 91, 104, 110, 123, 134, 143, 153, 168, 204, 220, 235, 245, 255, 263, 287, 300, 326, 339, 348, 364, 398, 406, 444, 469, 501, 516, 547, 559, 588, 615, 638, 645, 691, 710], "ζ = 1/2": [72, 77, 95, 99, 119, 132, 150, 162, 175, 184, 201, 207, 215, 221, 247, 265, 295, 314, 350, 358, 358, 368, 400, 429, 432, 448, 479, 511, 547, 560, 588, 613, 637, 645, 696, 702]}}, "density_of_states": {"bin_width_cm-1": 40, "percent_of_modes": [0, 3, 10, 9, 8, 8, 5, 5, 7, 7, 6, 4, 6, 7, 3, 3, 3, 4, 1]}, "mean_frequency_cm-1": 344, "mean_frequency_by_element_cm-1": {"Ce": 173, "Hf": 157, "O": 436}, "debye_temperature_of_the_mean_frequency_K": 661, "widest_gap_cm-1": 0, "zero_point_energy_meV_per_atom": 64.1, "vibrational_free_energy_meV_per_atom": {"50 K": 64, "100 K": 62, "200 K": 53, "298 K": 36, "600 K": -53, "1000 K": -226}, "vibrational_entropy_J_per_K_mol_atoms": {"50 K": 1.3, "100 K": 5.0, "200 K": 13.1, "298 K": 20.1, "600 K": 35.2, "1000 K": 47.4}, "isochoric_heat_capacity_J_per_K_mol_atoms": {"50 K": 3.1, "100 K": 8.1, "200 K": 15.5, "298 K": 19.4, "600 K": 23.2, "1000 K": 24.3}, "isochoric_specific_heat_at_298_K_J_per_g_K": 0.289, "mean_on_site_force_constant_N_per_m": {"Ce": 309, "Hf": 333, "O": 202}, "rms_displacement_along_one_axis_at_298_K_Å": {"Ce": 0.059, "Hf": 0.056, "O": 0.075}, "rms_displacement_along_one_axis_at_0_K_Å": {"Ce": 0.029, "Hf": 0.027, "O": 0.054}, "rms_displacement_by_axis_at_298_K_Å": {"Ce": {"a": 0.056, "b": 0.059, "c": 0.06}, "Hf": {"a": 0.057, "b": 0.057, "c": 0.056}, "O": {"a": 0.074, "b": 0.077, "c": 0.074}}}, "ground_state": {"method": "r²SCAN", "program": "dft", "energy_above_hull_meV_per_atom": 56, "magnetic_order": "none"}, "notes_on_the_results": {"notes": ["The zone's boundary is listed only where a wave doubles the cell. The softest mode there has 57% of its kinetic energy on Hf, 27% on Ce and 16% on O.", "The spectrum has no gap wider than 6 cm⁻¹."]}, "run_times": {"this_property": ["r²SCAN single point, 469 runs: from 13 s (12 atoms, 192 k-points) to 2.4 min (48 atoms, 48 k-points) on 16 vCPUs, summing to 7.6 h.", "r²SCAN DFPT permittivity and Born charges with their ground state (12 atoms, 108 k-points, 144-point k-mesh for the field's response in a reduced basis): 2.2 min on 16 vCPUs (AMD EPYC).", "phonopy, phonon spectrum and thermal properties from given force constants (12 atoms): 7 s on 4 vCPUs (AMD EPYC).", "phonopy, phonon density of states from given force constants (12 atoms): 4 s on 4 vCPUs (AMD EPYC).", "phonopy, phonon dispersion from given force constants (12 atoms): 2 s on 4 vCPUs (AMD EPYC).", "Together these used 122 vCPU-hours."]}}